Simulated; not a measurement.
{"formula": "Tb2Ti2O5S2", "space_group": "I4/mmm", "property": "point defect", "of": {"defect": "N on O's site", "site": ["O", "8g", 0, 0.5, 0.099]}, "method": {"name": "HSE06 supercell at one k-point, with the atoms held where r²SCAN left them after a search in PBEsol, and corrected for its size", "program": "VASP 6.6.1, with our DFT code for the band gap and the permittivities, and pydefect 0.10.1 for the correction", "known_error": "Only two deep acceptors' levels were checked, which were 0.06 and 0.13 eV deeper than measured; it binds localised holes less deeply than our study in r²SCAN, by up to 2 eV in the widest gaps."}, "notes": ["Charges from +1 to −1 were calculated, in a supercell of 99 atoms whose images lie 11.3 Å apart. There, at one mean-value k-point, away from Γ, VASP relaxed eleven defect structures with PBEsol, and then, with r²SCAN, the best at each charge that the defect held. A relaxation stops, often at its first step in the second functional, once it is predicted to gain under 4 meV more in the first or 8 meV in the second, and that gain is counted. One that runs out of steps may have up to 50 meV left. The size correction (after Kumagai and Oba) uses a static permittivity of 24 to 42 by axis. Of two sites it is on the one that is lowest at a charge of −1, by 0.04 eV in PBEsol. Its other charges were started only there, and on another site its levels may differ.", "A real Tb ion may take a hole itself, and turn tetravalent, so a state or level that has holes on other atoms may not be real.", "Only the nearest neighbours are listed, so longer bonds may be left out.", "A shallow level's depth isn't the hybrid's own, since the model takes its mass and permittivity from the study in r²SCAN.", "The remaining notes are on the crystal's structure and ground state.", "Tb is calculated as trivalent, with its 4f electrons held in the core, so their moment and levels are left out. Its PAW file is pslibrary's, regenerated with an added f projector that was set by agreement with VASP.", "Tb's filled 4f level can really lie above the anions' bands, and narrow the gap greatly."], "structure": {"cell": {"a": 3.778, "c": 22.951}, "sites": [["Tb", "4e", 0, 0, 0.3339], ["Ti", "4e", 0, 0, 0.0783], ["O", "2a", 0, 0, 0], ["O", "8g", 0, 0.5, 0.099], ["S", "4e", 0, 0, 0.2046]], "relaxed_in": "r²SCAN", "starting_structure": "a measured one from the Crystallography Open Database"}, "values": {"host_band_gap_eV": 1.89, "stable_charges": [0, -1], "further_charges_may_be_stable": true, "transition_levels": [{"charges": "0/-1", "above_valence_band_eV": 0.0, "below_conduction_band_eV": 1.89, "kind": "shallow acceptor"}]}, "ground_state": {"method": "r²SCAN", "program": "our DFT code", "energy_above_hull_meV_per_atom": 0, "magnetic_order_without_4f_moments": "none"}, "notes_on_the_results": {"notes": ["VASP then ran HSE06 on two of the defect's structures and on the perfect cell, with the atoms held. Those are the states that were stable in r²SCAN or might become so, and the hybrid hasn't tested any other charge. The valence-band top is the perfect cell's highest level, moved by r²SCAN's step from its k-point to the true top, and the gap of 1.9 eV is HSE06's by our DFT code. The 4f electrons of Tb are held in the core, so any band edge, level or trapping that they would bring is left out.", "As the Fermi level rises through the gap, the defect's charge goes from 0 to −1. (0/−1) is shallow: no deeper state of its hole was found, and a hydrogen-like model with a calculated band mass of 0.8 free-electron masses binds it by under 0.01 eV. No positive state was found to be stable in the gap (but no starting structure put a second hole into the first one's distortion).", "Counting from the valence-band top, the study from r²SCAN's energies, in the same gap, has (0/−1) at 0.10 eV. That study's energy at a charge of 0 isn't plain r²SCAN's, whose self-interaction tends to spread a carrier. The trapped hole's energy is taken from its orbital, as calculated in the same structure without that carrier.", "At a charge of −1, it has 2 Ti at 1.87 Å and 2 Tb at 2.44 Å, where O had 2 Ti at 1.95 Å and 2 Tb at 2.44 Å.", "The remaining notes are on the crystal's structure and ground state.", "At its size, the gap in r²SCAN is typically 20 to 40% too narrow, by our tests, and can be under half the real one."]}, "run_times": {"this_property": ["Our DFT code, r²SCAN single point (11 atoms, 72 k-points): 11 s on 4 vCPUs (AMD EPYC).", "Our DFT code, HSE06 single point with band energies (11 atoms, 147 k-points, bands at 1 k-point): 84 s on 16 vCPUs (AMD EPYC).", "Our DFT code, r²SCAN single point with band energies (11 atoms, 144 k-points, bands at 4 k-points): 11 s on 4 vCPUs (AMD EPYC).", "Our DFT code, r²SCAN DFPT Γ-point phonons, permittivity and Born charges with their ground state (11 atoms, 128 k-points, 512-point k-mesh for the field's response in a reduced basis, 1,536-point k-mesh for the sum of the electric susceptibility): 8.1 min on 16 vCPUs (AMD EPYC).", "pydefect, finite-size charge corrections, 15 runs: 2 to 3 s each on 4 vCPUs, summing to 35 s.", "Its runs, timed or not, include those on the perfect crystal, and the semilocal search for the defect's structures."]}}